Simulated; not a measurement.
{"formula": "Sc2(SO4)3", "space_group": "R-3c", "property": "lattice thermal conductivity", "of": {"temperature_K": 300}, "method": {"name": "harmonic phonons by finite displacements in r²SCAN", "program": "Our DFT code for the forces and phonopy 4.13 for the interpolation, with our own scripts for the force constants and sums", "known_error": "In our tests of r²SCAN, 11 of 136 crystals with a measured structure had an imaginary mode, and in 7 crystals whose lowest mode was at 20i to 73i cm⁻¹, VASP's lay within 9 cm⁻¹ of it."}, "notes": ["The remaining notes are on the crystal's structure and ground state.", "The gap in r²SCAN is typically 20 to 30% too narrow, by our tests."], "caution": "Some of these results are doubtful; see the notes after them.", "structure": {"cell": {"a": 8.791, "c": 22.628}, "sites": [["Sc", "12c", 0, 0, 0.1438], ["S", "18e", 0.2865, 0, 0.25], ["O", "36f", 0.0284, 0.206, 0.9084], ["O", "36f", 0.0286, 0.2055, 0.1974]], "relaxed_in": "r²SCAN", "starting_structure": "a measured one from the Crystallography Open Database"}, "values": {"conductivity_W_per_m_K": null}, "ground_state": {"method": "r²SCAN", "program": "our DFT code", "energy_above_hull_meV_per_atom": 0, "magnetic_order": "none"}, "notes_on_the_results": {"notes": ["No conductivity was calculated, since the Boltzmann equation needs every phonon to be real.", "There are imaginary modes at 2 of the 4 wavevectors that were calculated. The lowest calculated mode is 34i cm⁻¹ at Γ. It has 99% of its kinetic energy on O, and moves the atoms mostly perpendicular to c. O moves furthest. So the crystal would distort at 0 K, unless zero-point motion prevents it. Heat can make such a structure stable, which harmonic phonons can't show."]}, "run_times": {"this_property": ["Our DFT code, r²SCAN single point (34 atoms, 32 k-points): 27 s on 4 vCPUs (AMD EPYC).", "Our DFT code, r²SCAN single point, 79 runs: from 12 s (34 atoms, 32 k-points) to 45 s (68 atoms, 16 k-points) on 16 vCPUs, summing to 37 min.", "Our DFT code, r²SCAN DFPT permittivity and Born charges with their ground state (34 atoms, 25 k-points, further k-points of its own for the field's response): 25 s on 16 vCPUs (AMD EPYC).", "phonopy, phonon spectrum and thermal properties from given force constants (34 atoms): 11 s on 4 vCPUs (AMD EPYC).", "phonopy, phonon density of states from given force constants (34 atoms): 5 s on 4 vCPUs (AMD EPYC).", "Together these used 10 vCPU-hours."]}}